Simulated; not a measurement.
{"formula": "Ba4CaMo3O12", "space_group": "Immm", "property": "band gap and magnetic moments under pressure", "method": {"name": "r²SCAN+U (U = 2.7 eV on Mo), from cells of slightly less and more volume with the shape and atoms relaxed, at 0 K", "program": "dft", "known_error": "In our tests of r²SCAN on nine mostly stiff crystals without moments, the gap's dE/d ln V was on average 1.0 eV from the measured one and its dE/dP 7 meV per GPa, though a soft crystal's error per GPa can be many times that, and those tests say nothing of a magnet's slopes."}, "notes": ["The remaining notes are on the crystal's structure and ground state.", "The gap in r²SCAN+U may be too narrow, but a U on Mo or W can also open a gap in a crystal that is really a metal.", "r²SCAN+U can choose the wrong magnetic order, or give one to a crystal that really has none.", "With a U, an order of the d orbitals can distort a crystal far more than it really does."], "structure": {"cell": {"a": 8.214, "b": 8.302, "c": 8.314}, "sites": [["Ba", "8k", 0.25, 0.25, 0.25], ["Ca", "2a", 0, 0, 0], ["Mo", "2b", 0, 0.5, 0.5], ["Mo", "2c", 0.5, 0.5, 0], ["Mo", "2d", 0.5, 0, 0.5], ["O", "4e", 0.2728, 0, 0], ["O", "4f", 0.2485, 0.5, 0], ["O", "4g", 0, 0.2742, 0], ["O", "4h", 0, 0.2563, 0.5], ["O", "4i", 0, 0, 0.2649], ["O", "4j", 0.5, 0, 0.2513]], "relaxed_in": "r²SCAN+U (U = 2.7 eV on Mo)", "starting_structure": "a calculated one from the Alexandria database"}, "values": {"gap_slope_with_pressure_meV_per_GPa": -17.4, "gap_slope_with_log_volume_eV": 2.52, "least_direct_gap_slope_with_log_volume_eV": null, "log_moment_slope_with_log_volume": 0.53, "hydrostatic_bulk_modulus_GPa": 145}, "ground_state": {"method": "r²SCAN+U", "program": "dft", "energy_above_hull_meV_per_atom": 18, "band_gap_eV": 0.76, "magnetic_order": "antiferromagnetic"}, "notes_on_the_results": {"notes": ["With 2% less and more volume (steps of 0.02 in ln V), and the shape and atoms relaxed, in the same magnetic order, the pressure changes by +3.04 and −2.76 GPa, which is a bulk modulus of 145 GPa. Each 1% of volume changes a by 0.32%, b by 0.35% and c by 0.33%.", "The r²SCAN+U gap changes by −51 meV when squeezed and by +50 meV when stretched, so dE/d ln V is 2.52 eV and dE/dP is −17.4 meV per GPa.", "The least direct gap is given no slope, since the cell folds the bands of a smaller one.", "The integral of the spin density's size, which is 0.21 μB per atom, changes by −1.08% when squeezed and by +1.06% when stretched, so d ln m/d ln V is 0.53.", "The remaining notes are on the crystal's structure and ground state.", "The crystal's structure is within 0.1 Å of space group I4/mmm.", "The crystal's relaxation began in space group Im-3m with 20 atoms in the primitive cell, and didn't keep that symmetry."]}, "run_times": {"this_property": ["r²SCAN+U relaxation in a fixed cell, 6 runs (40 atoms, 96 k-points, spin-polarised): from 37 s (1 step) to 4.0 min (7 steps) on 16 vCPUs, summing to 9.1 min.", "r²SCAN+U single point with band energies, 3 runs (40 atoms, 96 k-points, bands at 40 k-points, spin-polarised): 44 to 56 s each on 16 vCPUs (AMD EPYC), summing to 2.5 min.", "Together these used 3.1 vCPU-hours."]}}